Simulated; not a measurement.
{"formula": "La5Sn2P2", "space_group": "Cmce", "property": "optical response and colour of a metal", "method": {"name": "r²SCAN+rVV10", "program": "dft", "known_error": "In our tests on 21 metals, its reflectance near 633 nm missed the measured one by 4 percentage points in the median, but by 19 to 28 in copper, TiN and AuAl₂, and in an earlier test by 38 in VN."}, "notes": ["The spectrum is that of independent particles, without local fields or spin–orbit coupling. The free electrons' damping isn't calculated, but taken as 0.1 eV. The transitions between bands are smeared by 0.1 eV, and their lifetimes, which would smooth peaks and dips, are left out.", "A reflectance is a flat surface's at normal incidence, and the colour is that of its mirror reflection in daylight. They and ε are means over polarisations. The film is free-standing and has that mean ε, and the sunlight is AM1.5G. The sphere is far smaller than the wavelength, and a value for a range is a mean over photon energy. The dip is the lowest clear local minimum from 390 to 750 nm, and its place is only rough.", "r²SCAN+rVV10 misplaces the f levels of La, so the transitions from or to them are unreliable.", "The lowest plasmon is taken as the first energy at which ε₁ rises through zero with an ε₂ under 2, or under 5 if that zero is sharp. The strongest peak of energy loss can lie far higher. Over 8 eV ε₁ often grazes zero, so the plasmon can be many eV wide, and another zero could have counted. Its energy hasn't been tested against measurement."], "structure": {"cell": {"a": 15.366, "b": 8.185, "c": 8.363}, "sites": [["La", "4a", 0, 0, 0], ["La", "16g", 0.1498, 0.1756, 0.3372], ["Sn", "8f", 0, 0.125, 0.627], ["P", "8d", 0.1976, 0, 0]], "relaxed_in": "r²SCAN+rVV10", "starting_structure": "a guess, made by putting other elements into a known structure and scaling its cell"}, "values": {"unscreened_plasma_energy_of_free_electrons_eV": 1.76, "least_unscreened_plasma_energy_over_polarisations_eV": 1.57, "polarisation_of_plasmon_and_onset": "along b", "lowest_plasmon_eV": 13.56, "interband_onset_eV": null, "reflectance_percent": {"450 nm": 43, "550 nm": 39, "633 nm": 41, "650 nm": 42}, "permittivity_at_633_nm": {"ε1": 5.4, "ε2": 13}, "dip_in_reflectance": {"wavelength_nm": 560, "reflectance_percent": 39}, "interband_ε2": {"0.5 eV": 48, "0.75 eV": 28, "1 eV": 17, "1.25 eV": 13, "1.5 eV": 12, "2 eV": 12, "3 eV": 12, "5 eV": 8.1}, "colour_CIELAB": {"L*": 69, "a*": 2, "b*": -3, "C*": 4}, "sunlight_absorbed_by_an_opaque_piece_percent": 55, "daylight_through_a_10_nm_film_percent": 35, "width_of_hyperbolic_range_eV": 0.0, "absorption_of_a_small_sphere_in_water_um2_per_um3": {"400 to 700 nm": 15, "700 to 1350 nm": 8.0}, "mean_interband_ε2_from_800_to_2500_nm": 21}, "ground_state": {"method": "r²SCAN+rVV10", "program": "dft", "energy_above_hull_meV_per_atom": 75, "magnetic_order": "none"}, "notes_on_the_results": {"notes": ["The free electrons' plasma energy is 1.76 eV (1.7 along a, 2.0 along b and 1.6 along c). The plasmon is given for light polarised along b, where the crystal conducts best. That polarisation's ε₁ first rises through zero at 1.09 eV, but with an ε₂ of 13 that is too damped to count as a plasmon. The lowest zero that is sharp, or has little loss, is the plasmon at 13.56 eV.", "For light polarised along b, the ε₂ of the transitions between bands is already over 1 at 0.3 eV, the lowest energy that is looked at, so no onset is given. A clear window, in which it stays under 1 just above the plasmon, is looked for only where the plasmon lies under 5 eV.", "At 633 nm, depending on the polarisation, it reflects 39% along a, 42% along b and 42% along c, a contrast of 3 points.", "The absorption of a small sphere of it in water has no strong, clear peak between 0.5 and 5 eV, but rises to 49 μm² per μm³ by 5 eV. The sphere's plasmon needs ε₁ near −3.5 and a small ε₂.", "From 3.94 eV to 4.80 eV, ε₁ is negative for one polarisation and positive for another, and that is the widest of several such stretches. But to count as hyperbolic it has to be larger in size than ε₂ in both, and no such range is 0.05 eV wide. Within that stretch it comes nearest at 4.20 eV, where ε is −1.6 + 9.2i along a, 0.91 + 9.6i along b and 1.2 + 8.7i along c."]}, "run_times": {"this_property": ["r²SCAN+rVV10 single point with independent-particle optics (18 atoms, 144 k-points, 36-point k-mesh for the optics, 356 bands, k·p interpolation between the k-points): 1.8 min on 16 vCPUs (Intel Xeon)."]}}